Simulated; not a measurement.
{"formula": "Ge4Se9", "space_group": "Pca2_1", "property": "point defect", "of": {"defect": "Se vacancy", "site": ["Se", "4a", 0.149, 0.2954, 0.0922]}, "method": {"name": "r²SCAN+rVV10 supercell at one k-point, searched from several starting structures in PBEsol, corrected for its size, and set against HSE06's band edges, with the energies of the states that are stable or nearly so from a larger supercell of 208 atoms", "program": "VASP 6.6.1, with our DFT code for the band edges and the permittivity, and pydefect 0.10.1 for the correction", "known_error": "Seven anion vacancies' levels were 0.6 eV from measured ones on average; formation energies were 0.5 eV off for Schottky and Frenkel pairs, nearly all in halides, and a like calculation of neutral oxygen vacancies was 0.8 eV off; those tests had no larger supercell."}, "notes": ["The remaining notes are on the crystal's structure and ground state.", "The gap in r²SCAN+rVV10 is typically 20 to 30% too narrow, by our tests."], "caution": "Some of these results are doubtful; see the notes after them.", "structure": {"cell": {"a": 17.842, "b": 7.03, "c": 12.094}, "sites": [["Ge", "4a", 0.0418, 0.1752, 0], ["Ge", "4a", 0.145, 0.6793, 0.498], ["Ge", "4a", 0.1691, 0.8101, 0.9217], ["Ge", "4a", 0.2261, 0.308, 0.934], ["Se", "4a", 0.0082, 0.329, 0.8312], ["Se", "4a", 0.0436, 0.8386, 0.9793], ["Se", "4a", 0.0525, 0.7569, 0.6317], ["Se", "4a", 0.1093, 0.8286, 0.3295], ["Se", "4a", 0.149, 0.2954, 0.0922], ["Se", "4a", 0.1466, 0.341, 0.4809], ["Se", "4a", 0.1774, 0.5366, 0.8083], ["Se", "4a", 0.2157, 0.0538, 0.8058], ["Se", "4a", 0.2432, 0.7878, 0.0811]], "relaxed_in": "r²SCAN+rVV10", "starting_structure": "a measured one from the Crystallography Open Database"}, "values": {"host_band_gap_eV": 2.27, "stable_charges": [0, -1, -2], "further_charges_may_be_stable": true, "transition_levels": [{"charges": "0/-1", "above_valence_band_eV": null, "below_conduction_band_eV": null}, {"charges": "-1/-2", "above_valence_band_eV": 1.86, "below_conduction_band_eV": 0.41}], "formation_energy_with_fermi_level_at_valence_band_top_eV": {"0": null, "-1": 2.91, "-2": 4.77}, "formation_energy_with_fermi_level_in_mid_gap_eV": null, "growth_for_these_energies": {"favours_the_defect": "most", "chemical_potentials_from_elements_at_0_K_eV": {"Se": 0.0}, "in_equilibrium_with": ["the phases into which the crystal would decompose, in its place", "solid GeSe₂ from the Materials Project"]}, "unpaired_electrons": {"0": null, "-1": 1, "-2": 0}}, "ground_state": {"method": "r²SCAN+rVV10", "program": "our DFT code", "energy_above_hull_meV_per_atom": 6, "magnetic_order": "none"}, "notes_on_the_results": {"notes": ["Charges from +2 to −2 were calculated, in a supercell of 104 atoms whose images lie 14.0 Å apart. There, at one mean-value k-point, away from Γ, VASP relaxed 46 defect structures with PBEsol, and then, with r²SCAN+rVV10, the best at each charge that the defect held. A relaxation stops, often at its first step in the second functional, once it is predicted to gain under 4 meV more in the first or 8 meV in the second, and that gain is counted. One that runs out of steps may have up to 50 meV left. The size correction (after Kumagai and Oba) uses a static permittivity taken as 5.4 to 10.0 by axis. In our DFT code's perturbation theory with r²SCAN a polar vibration is too near zero in frequency to fix the permittivity, and that vibration is taken as real and very soft. Each of three sites of Se had its own search through the charges. The numbers here are for the site Se5, on which the defect costs least in r²SCAN+rVV10, to within 0.1 eV, in mid-gap. Of the nine sites that Se has, only three were calculated.", "Aligned by the mean electrostatic potential, HSE06's valence-band top lies 0.30 eV below r²SCAN+rVV10's, and its conduction-band bottom 0.29 eV above r²SCAN+rVV10's, whose gap is 1.69 eV with the supercell's settings. Unless it is said below, a deep level stays put while those edges move, so its depth changes by that edge's shift.", "With r²SCAN+rVV10, VASP also relaxed the states that are stable or nearly so in a larger supercell, of 208 atoms whose images lie 18.5 Å apart, and corrected them likewise. That changed their energies by −0.04 eV at 0, −0.01 eV at −1 and −0.02 eV at −2. The results include those changes, while the structures, the relaxation that follows a capture and any other state's energy are the first cell's.", "At a charge of 0, its 2 nearest Ge (at first 2.36 Å away) move about 0.25 Å inwards. At a charge of −1, with one unpaired electron and 61% of the atoms' spin on one Se and two Ge, its 2 nearest Ge (at first 2.36 Å away) move about 0.3 Å inwards. At a charge of −2, its 2 nearest Ge (at first 2.36 Å away) move about 0.35 Å inwards.", "At a charge of +2 it or the atoms near it can rearrange, but the best such structure that was found seems to miss being stable by 0.70 eV (which isn't settled) where it comes nearest: one Se atom nearby moves 1.0 Å towards the site, and then has 2 Ge at 2.40 Å, while 2 other Se atoms move 0.8 Å towards the site.", "These energies put the crystal 6 meV per atom above its competing phases of other formulas, which is within the functional's error, so it is taken as level with them, which narrows the chemical potentials' range or fixes them.", "Another site is within 0.1 eV of the cheapest somewhere in the gap, and its donor level may differ from the reported site's by over 0.25 eV, so the real crystal may have both sites' levels.", "This method gives each carrier all of its band edge's move from r²SCAN to HSE06, or none of it, though a carrier may really take a part. Carriers in a wide orbital are given all of it, which raises the calculated state by 0.6 eV at a charge of +2, and may be too much. So the energy at a charge of +2 turns on that, and isn't settled.", "A separate search, for the crystal's doping limits or its neutral vacancies, which our DFT code relaxed from a learned potential's guesses, found this defect lower without the larger supercell at a charge of +2 and 0, though perhaps on another site. So a stable charge or a level may be missing or wrong here.", "These numbers aren't settled, and are only for information. With the Fermi level at the valence-band top, the formation energy came out at 1.90 eV at a charge of +2.", "The charge −1 is stable by only 0.08 eV, which is within this method's error, so it may not be stable at all. Only the nearest neighbours are listed, so longer bonds may be left out. An element's sites are numbered in the order in which the structure lists them.", "At some charges this defect may have a lower structure than the one that is described here, on this site or another. So the values that this is likeliest to change aren't given, and the others are for the structures that were found."]}, "run_times": {"this_property": ["Our DFT code, r²SCAN single point (52 atoms, 8 k-points): 72 s on 4 vCPUs (AMD EPYC).", "Our DFT code, r²SCAN single point (52 atoms, 36 k-points): 72 s on 16 vCPUs (AMD EPYC).", "Our DFT code, r²SCAN single point with band energies, 3 runs (52 atoms): from 37 s (8 k-points, bands at 4 k-points) to 88 s (8 k-points, bands at 27 k-points) on 16 vCPUs (AMD EPYC), summing to 2.9 min.", "Our DFT code, HSE06 single point (52 atoms, 4 k-points): 8.1 min on 32 vCPUs (AMD EPYC).", "Our DFT code, r²SCAN DFPT Γ-point phonons, permittivity and Born charges with their ground state (52 atoms, 12 k-points, further k-points of its own for the field's response): 16 min on 16 vCPUs (AMD EPYC).", "pydefect, finite-size charge corrections, 51 runs: 2 to 4 s each on 4 vCPUs, summing to 2.2 min.", "Its runs, timed or not, include those on the perfect crystal, and any on an element, but not those behind its hull of competing phases."]}}